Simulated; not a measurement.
{"material": "amorphous As₁₇Ge₁₀Se₇₃", "nominal_atomic_percent": {"As": 17.0, "Ge": 10.0, "Se": 73.0}, "how_its_cells_were_made": "A learned potential (a NEP) cooled 6 melts of about 100 atoms (starting temperature 1200 K) at 0.7 K/ps, under 0.3 GPa, and another, PET-MAD, annealed them. VASP, in r²SCAN+rVV10 without spin, then relaxed each glass's atoms and volume at 0 K. The melts were cooled under a load, which was chosen to bring six trial glasses near their measured densities. So fast a quench leaves more disorder than a real glass has, and the composition may really crystallise or unmix.", "cell": "Number 4 of 6. One cell's values scatter about the glass's.", "atoms_in_the_cell": {"As": 18, "Ge": 10, "Se": 75}, "structure": {"method": "A learned potential's quench, last relaxed in r²SCAN+rVV10 by our DFT code.", "cubic_cell_side_angstrom": 14.563, "positions_angstrom": {"As": [[1.64, 10.4, 13.76], [5.46, 6.07, 4.51], [0.11, 11.45, 2.13], [7.08, 12.38, 1.34], [8.04, 9.86, 8.7], [6.14, 5.01, 0.79], [6.37, 13.94, 5.48], [8.68, 0.6, 0.2], [7.59, 7.79, 13.71], [0.2, 8.4, 9.06], [7.7, 5.33, 9.86], [9.65, 12.67, 6.33], [5.29, 12.36, 8.85], [2.5, 7.16, 5.79], [3.27, 0.8, 8.62], [0.02, 5.69, 12.91], [13.47, 5.19, 8.24], [2.63, 4.34, 1.79]], "Ge": [[12.29, 13.44, 10.32], [11.41, 8.66, 7.7], [8.98, 7.11, 2.42], [12.17, 14.32, 13.54], [11.1, 6.09, 10.5], [5.31, 3.33, 10.75], [11.04, 1.09, 7.77], [2.34, 10.93, 10.03], [7.84, 8.19, 5.81], [2.94, 14.32, 4.83]], "Se": [[13.97, 1.01, 12.54], [13.65, 0.98, 2.01], [7.79, 12.09, 4.92], [11.37, 13.14, 4.67], [13.96, 10.26, 0.15], [12.6, 4.23, 10.29], [6.86, 0.93, 3.67], [14.54, 14.08, 10.81], [4.36, 8.25, 4.66], [3.4, 12.27, 1.59], [14.21, 5.55, 3.88], [1.46, 7.11, 3.6], [11.36, 10.11, 9.59], [7.44, 8.64, 3.48], [1.73, 12.61, 8.42], [10.73, 0.64, 10.07], [5.59, 5.68, 10.97], [7.33, 2.92, 9.6], [3.37, 6.42, 13.53], [11.6, 12.36, 12.31], [13.05, 10.05, 3.24], [3.74, 5.09, 5.92], [5.96, 14.53, 1.72], [4.56, 12.6, 4.7], [8.23, 4.86, 2.05], [10.43, 2.12, 3.6], [0.97, 6.14, 9.03], [14.39, 3.79, 14.4], [10.22, 6.74, 8.36], [11.98, 2.68, 1.99], [12.4, 6.48, 13.53], [1.53, 2.81, 3.3], [14.42, 1.55, 8.44], [2.12, 12.75, 14.16], [1.66, 11.28, 6.44], [7.63, 12.18, 9.32], [2.29, 10.32, 2.4], [2.5, 9.01, 8.63], [10.85, 3.41, 7.23], [5.16, 2.33, 12.93], [6.26, 9.34, 7.18], [10.54, 1.45, 13.42], [11.0, 7.21, 3.68], [1.28, 7.13, 14.41], [5.5, 0.16, 9.28], [7.08, 3.34, 13.81], [4.46, 8.47, 13.09], [7.85, 14.14, 12.75], [9.99, 9.33, 5.88], [0.93, 13.07, 5.12], [7.39, 5.91, 6.11], [12.71, 11.28, 5.22], [12.48, 13.65, 1.23], [4.4, 11.53, 10.97], [12.72, 6.26, 2.26], [0.31, 3.49, 7.19], [12.18, 7.89, 11.64], [0.57, 10.59, 11.58], [11.9, 3.19, 5.17], [6.14, 12.83, 13.68], [9.34, 13.02, 1.21], [13.11, 0.19, 6.97], [2.1, 3.22, 14.24], [5.8, 8.91, 0.4], [12.53, 11.93, 8.51], [3.31, 3.06, 9.51], [9.53, 8.32, 0.45], [9.12, 0.45, 6.54], [3.55, 1.54, 6.28], [2.46, 0.7, 2.67], [13.61, 8.41, 6.85], [9.26, 5.33, 11.77], [4.85, 3.46, 2.14], [8.2, 9.52, 12.18], [6.86, 8.68, 10.41]]}}, "density": {"method": "The volume that VASP's r²SCAN+rVV10 gave after the learned potential's quench.", "known_error": "It was about 4% under the measured density in 32 chalcogenide glasses and films.", "g_per_cm3": 4.3}, "thermal_conductivity": {"method": "Calculated by the harmonic theory of Allen and Feldman, in r²SCAN+rVV10 without spin, by our plane-wave PAW DFT code. That relaxed the cell's atoms again at its volume, to 0.003 eV/Å, and found its force constants by perturbation theory, at 300 eV and Γ. They were interpolated to 4×4×4 wavevectors, with the long-ranged forces of the Born charges. A mode's diffusivity sums its couplings to the others by the heat flux, and we gave that sum's delta function a Gaussian's standard deviation of 0.36 meV, which is four spacings of the lower half of the modes. The modes have Bose–Einstein statistics, and the structure is frozen at every temperature. Anharmonicity, the long free paths of sound waves, any electrons' heat and a film's interfaces are left out.", "known_error": "It usually reads low, and it failed its check on changes. For about 35 chalcogenide glasses and films at room temperature, it gave a median of about 0.75 of the measured value, and 0.6 to 1.15 for eight in ten. Most bulk selenides read about 0.7, as did Ge₂Sb₂Te₅, the best-measured film, while one laboratory's films and two Te-rich glasses mostly read high. It followed the changes among bulk Ge–Ga–Se glasses, but among like tellurides it did worse than assuming none. Other temperatures are unchecked, and many such glasses soften or crystallise below 600 K.", "at_300_k_w_per_m_k": 0.162, "along_x_y_and_z_at_300_k_w_per_m_k": [0.18, 0.135, 0.171], "by_temperature_w_per_m_k": {"100 K": 0.145, "150 K": 0.154, "200 K": 0.159, "250 K": 0.161, "300 K": 0.162, "400 K": 0.163, "500 K": 0.164, "600 K": 0.164}}, "dielectric_response": {"method": "Perturbation theory in r²SCAN+rVV10 by our DFT code, on one shifted k-point, with the ions' part from the harmonic modes at Γ. One soft mode can dominate that part in a cell.", "known_error": "These weren't checked against measurements, and defect levels in a quenched cell's gap can inflate them. In 99 chalcogenide cells the electronic constant was a median 6% above that of a method in VASP, and the static one 9%.", "electronic_dielectric_constant": 7.53, "static_dielectric_constant": 10.1, "mean_born_charges_e": {"As": 1.82, "Ge": 2.61, "Se": -0.79}}, "run_times": ["r²SCAN+rVV10 relaxation, perturbation theory with a field and Allen–Feldman sums in our DFT code (103 atoms): 1,323 s on 16 vCPUs (AMD EPYC)."]}